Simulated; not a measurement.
{"formula": "Ba3In2PaO9", "space_group": "P-3m1", "property": "Bader charges", "method": {"name": "r²SCAN, with Bader's analysis of the density", "program": "our DFT code", "known_error": "In our tests on over 100 crystals, our DFT code's and VASP's mean charges of an element differed by 0.01 e in the median, and by about 0.3 e at most, in perchlorates, where our DFT code's match a calculation with all the electrons."}, "notes": ["A Bader charge is not an oxidation state: in a salt it's usually smaller, and in an alloy it also counts how the atoms share the space.", "Our own script averages the atoms' charges, and gives any maximum of the density on a bond between two like atoms of a non-metal or metalloid to those atoms.", "Electrons between the atoms, as in an electride, count as an atom's unless the density has a maximum there.", "The values leave out spin–orbit coupling.", "The remaining notes are on the crystal's structure and ground state.", "Few compounds of Pa have been made, so a missing competing phase is likelier than usual.", "Without a U, r²SCAN can turn an insulating oxide or halide with moments into a metal.", "r²SCAN can give a metal moments that are too large, or that the real one lacks, and can choose the wrong order."], "caution": "The crystal's structure or ground state is in some doubt; see the notes after the results.", "structure": {"cell": {"a": 6.032, "c": 7.481}, "sites": [["Ba", "1a", 0, 0, 0], ["Ba", "2d", "1/3", "2/3", 0.3069], ["In", "2d", "1/3", "2/3", 0.8351], ["Pa", "1b", 0, 0, 0.5], ["O", "3e", 0.5, 0, 0], ["O", "6i", 0.166, 0.834, 0.6685]], "relaxed_in": "r²SCAN", "starting_structure": "a calculated one from the Alexandria database"}, "values": {"mean_charges_e": {"Ba": 1.6, "In": 1.97, "Pa": 2.89, "O": -1.29}, "mean_basin_volumes_Å3": {"Ba": 23.6, "In": 11.0, "Pa": 14.8, "O": 14.2}}, "ground_state": {"method": "r²SCAN", "program": "our DFT code", "energy_above_hull_meV_per_atom": 44, "magnetic_order": "ferromagnetic", "kind_of_order_is_decided_in_this_method": false}, "notes_on_the_results": {"notes": ["The remaining notes are on the crystal's structure and ground state.", "The magnetic order is undecided, since the lowest states are too close to rank with confidence.", "The ground state's Fermi level lies about 0.3 eV below a gap of about 3.3 eV, with 1 hole between them for every 15 atoms.", "Spin–orbit coupling takes the ground state's density of states at the Fermi level from 0.33 to 0.50 per eV per atom.", "Spin–orbit coupling takes the ground state's largest spin moment from 0.18 to 0.08 μB."]}, "run_times": {"this_property": ["Our DFT code, r²SCAN single point with Bader charges (15 atoms, 486 k-points, spin-polarised): 69 s on 16 vCPUs (Intel Xeon)."]}}